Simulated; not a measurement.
{"formula": "Gd2Fe17N3", "space_group": "R-3m", "property": "Mössbauer parameters", "of": {"nucleus": "155Gd"}, "method": {"name": "r²SCAN", "program": "dft", "known_error": "In our tests its isomer shifts missed 17 measured ones by 0.02 mm/s on average, of a range of 0.7."}, "notes": ["The parameters are for atoms at rest. Velocities are for the γ ray of 86.5 keV. The coupling is eQVzz, for the ground level's tabulated quadrupole moment Q of +1270 mb (Stone, IAEA, INDC(NDS)-0833, 2021).", "The isomer shift is against a source in SmPd₃, from the density at the nucleus by a straight line that is fitted to the measured shifts of 17 sites. Thirteen of those sites are in closely related silicides, and none is in an oxide. In our tests on three metals, Vzz was 0.4 to 1.6 times the measured one.", "Spin–orbit coupling is left out, which can move the gradients at and beside Gd. In our tests it moved some heavy elements' by next to nothing, and Bi's in Bi₂Se₃ by over half.", "The gradients are those of the magnetic state, whose order, uneven filling of the orbitals or slight distortion can give a site a gradient or an asymmetry that the structure's symmetry forbids.", "The remaining notes are on the crystal's structure and ground state.", "r²SCAN can give a metal moments that are too large, or that the real one lacks, and can choose the wrong order.", "r²SCAN puts the magnetic metals Cr, Fe and Co too low in energy beside many of their compounds, so this crystal's energy above the hull may be too high."], "values": {"sites": {"Gd": {"isomer_shift_mm_per_s": 0.49, "quadrupole_coupling_mm_per_s": 5.59, "Vzz_1e21_V_per_m2": 12.7, "asymmetry": 0, "Vzz_axis": "along c"}}}, "structure": {"cell": {"a": 8.72, "c": 12.59}, "sites": [["Gd", "6c", 0, 0, 0.3416], ["Fe", "6c", 0, 0, 0.0956], ["Fe", "9d", 0.5, 0, 0.5], ["Fe", "18f", 0.2827, 0, 0], ["Fe", "18h", 0.1621, 0.8379, 0.1799], ["N", "9e", 0.5, 0, 0]], "relaxed_in": "r²SCAN", "starting_structure": "a calculated one from the Open Quantum Materials Database"}, "ground_state": {"method": "r²SCAN", "program": "dft", "energy_above_hull_meV_per_atom": 92, "magnetic_order": "ferrimagnetic"}, "notes_on_the_results": {"notes": ["No hyperfine field is given, since in our tests at Eu and Gd its contact part was 3 to 8 times the whole measured field."]}, "run_times": {"this_property": ["r²SCAN single point with electric field gradients, 2 runs (22 atoms, spin-polarised): 1.7 min (400 k-points) and 2.4 min (864 k-points) on 16 vCPUs (AMD EPYC)."]}}